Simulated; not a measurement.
{"formula": "YIn", "space_group": "Pm-3m", "property": "Bader charges", "method": {"name": "r²SCAN, with Bader's analysis of the density", "program": "our DFT code", "known_error": "In our tests on over 100 crystals, our DFT code's and VASP's mean charges of an element differed by 0.01 e in the median, and by about 0.3 e at most, in perchlorates, where our DFT code's match a calculation with all the electrons."}, "notes": ["A Bader charge is not an oxidation state: in a salt it's usually smaller, and in an alloy it also counts how the atoms share the space.", "Our own script averages the atoms' charges, and gives any maximum of the density on a bond between two like atoms of a non-metal or metalloid to those atoms.", "Electrons between the atoms, as in an electride, count as an atom's unless the density has a maximum there.", "The remaining notes are on the crystal's structure and ground state.", "A real form can lie above another if it is made at high pressure or temperature. DFT can also misrank two forms, as r²SCAN puts rutile above anatase, and hcp Co above bcc."], "values": {"mean_charges_e": {"Y": 1.4, "In": -1.4}, "mean_basin_volumes_Å3": {"Y": 18.6, "In": 34.3}}, "structure": {"cell": {"a": 3.754}, "sites": [["Y", "1a", 0, 0, 0], ["In", "1b", 0.5, 0.5, 0.5]], "relaxed_in": "r²SCAN", "starting_structure": "a measured one from the Crystallography Open Database"}, "ground_state": {"method": "r²SCAN", "program": "our DFT code", "energy_above_hull_meV_per_atom": 17, "magnetic_order": "none"}, "notes_on_the_results": {"notes": ["The remaining notes are on the crystal's structure and ground state.", "The crystal lies 17 meV per atom above another structure of this formula, one built by analogy with a form of YAl, in space group Cmcm."]}, "run_times": {"this_property": ["Our DFT code, r²SCAN single point with Bader charges (2 atoms, 4,000 k-points): 2 s on 4 vCPUs (AMD EPYC)."]}}